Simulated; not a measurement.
{"formula": "VO2", "space_group": "Pbca", "property": "surface energy and work function", "of": {"face": "(0 2 1)", "termination": "2 O, with 2 V at 0.63 Å beneath it as cut"}, "method": {"name": "r²SCAN on a slab", "program": "dft", "known_error": "In our r²SCAN tests on four faces of Fe and Ni, work functions were 0.25 to 1.0 eV too low, and Fe's mean surface energy matched measurement; other magnets' are untested."}, "notes": ["The slab was started in the crystal's magnetic order, and no other was tried at the face.", "The surface stress is rough: in our test on one face of a metal, it went from 0.8 to 1.9 N/m with the mesh and the thickness.", "The moments are sizes, for each element's outermost atoms, however deep those lie. Each is within a sphere whose radius is about 0.4 of its atom's shortest bond, so a change in that bond at the face changes the value by that alone.", "The cut breaks 11.3 V–O (1.75 to 1.94 Å) bonds per nm², for the two new faces together.", "The slab's atoms weren't shaken in DFT, so any distortion that orders the orbitals at the face may have been missed. In our tests with a U on six faces whose ions have a choice of orbitals, shaking lowered two surface energies, by 12 and 23%.", "The slab is bare and stoichiometric. A learned potential (PET-OMat) chose its cut and starting positions, from which r²SCAN relaxed it. A reconstruction may have been missed, and no other thickness was tried.", "The remaining notes are on the crystal's structure and ground state.", "A real form can lie above another if it is made at high pressure or temperature. DFT can also misrank two forms, as r²SCAN puts rutile above anatase, and hcp Co above bcc.", "Without a U, r²SCAN can turn an insulating oxide or halide with moments into a metal.", "r²SCAN can give a metal moments that are too large, or that the real one lacks, and can choose the wrong order."], "caution": "Some of these results are doubtful; see the notes after them.", "values": {"surface_energy_J_per_m2": 0.79, "work_function_eV": 5.62, "tensile_surface_stress_averaged_over_directions_N_per_m": 0.1, "outer_atoms_move_out_from_slab_middle_A": {"O": 0.03}, "moment_within_spheres_of_topmost_atoms_μB": {"V": {"least": 0.18, "greatest": 0.65}}, "their_moment_within_spheres_in_the_crystal_μB": {"V": 0.81}}, "measured": ["Measured on VO2 (P21/c): work function 4.81 eV."], "structure": {"cell": {"a": 5.088, "b": 9.044, "c": 5.31}, "sites": [["V", "8c", 0.1473, 0.1288, 0.0922], ["O", "8c", 0.0305, 0.7266, 0.1159], ["O", "8c", 0.1902, 0.5068, 0.3605]], "relaxed_in": "r²SCAN", "starting_structure": "a calculated one from the Materials Project", "slab": {"atoms": 96, "thickness_A": 13.8, "surface_cell": {"a": 5.09, "b": 13.95, "gamma": 90.0}}}, "ground_state": {"method": "r²SCAN", "program": "dft", "energy_above_hull_meV_per_atom": 16, "magnetic_order": "ferromagnetic"}, "notes_on_the_results": {"notes": ["In r²SCAN+U (U = 1 eV on V) the crystal has a gap of 0.36 eV. Here it's relaxed and cut without the U, which our slabs keep only for closed shells, or for magnets with a clear gap. The slab's d or f electrons may still have settled in other orbitals than the crystal's, which isn't checked directly.", "The remaining notes are on the crystal's structure and ground state.", "The crystal lies 16 meV per atom above another structure of this formula, a measured one (COD 1530870) in space group C2/m."]}, "run_times": {"this_property": ["The learned potential PET-OMat, first guess at the structure, which DFT may not use (24 atoms): 8 s on 4 vCPUs (AMD EPYC).", "The learned potential PET-OMat, screening and relaxations of candidate slabs, 3 runs (at most 96 atoms): from 78 s (1 face) to 13 min (12 faces) on 16 vCPUs (AMD EPYC), summing to 16 min.", "r²SCAN relaxation in a fixed cell, 3 runs (spin-polarised, cell with vacuum): from 2.6 min (48 atoms, 56 k-points, 9 steps) to 14 min (96 atoms, 16 k-points, 12 steps) on 16 vCPUs (AMD EPYC), summing to 22 min.", "r²SCAN single point, 6 runs (spin-polarised): from 69 s (24 atoms, 836 k-points) to 11 min (96 atoms, 36 k-points, cell with vacuum) on 16 vCPUs (AMD EPYC), summing to 21 min.", "r²SCAN single point with band energies (96 atoms, 36 k-points, bands at 14 k-points, spin-polarised, cell with vacuum): 11 min on 16 vCPUs (AMD EPYC).", "Together these used 19 vCPU-hours.", "These runs were for 3 cuts of its faces together."]}}